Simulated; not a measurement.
{"formula": "MoNiPt6", "space_group": "P4/mmm", "property": "orbital make-up of the electronic states", "method": {"name": "r²SCAN, with Löwdin's projections of the states", "program": "our DFT code", "known_error": "In our tests on 61 crystals, our DFT code and VASP agreed within 0.05 eV on a centre and 1 point on a share nine times in ten, but another choice of orbitals often changes a share by 10 to 60% of itself, and typically moves a centre by 0.1 eV, or by 0.3 for an early metal's d and 0.7 for a metal's p."}, "notes": ["Our DFT code projects the states on free atoms' orbitals, made orthogonal by Löwdin's method, and our own script averages over energy, so counts and shares are approximate.", "A shell's centre is the mean energy of the middle 80% of its filled states, over all its element's atoms, and its marks are the means around their 10% and 90% points. Its count includes its share of the bonds, so a formally empty shell has one too.", "Energies are from the Fermi level, and states are counted down to −12 eV, or −17 for Mo 4d. A shell may have gaps between its marks, so its centre is a mean and needn't be a level. Weight in a distant band can pull a mark far out, and the centre too.", "Densities of states are of both spins, and are converged to about 5%, except beside narrow peaks and in dips. Those at the Fermi level are averaged over about 0.1 eV, so beside a steep edge they take in its tail.", "The rest of the states lies in shells that aren't named, such as most elements' outer s, or in no orbital, as between the atoms. Most metals' empty p shells aren't projected on, so their neighbours' counts and shares take in part of that weight.", "These states are calculated without spin–orbit coupling, which would split Pt 5d.", "The remaining notes are on the crystal's structure and ground state.", "r²SCAN can give a metal moments that are too large, or that the real one lacks, and can choose the wrong order."], "values": {"filled_shells": {"Mo 4d": {"electrons_per_atom": 5.1, "centre_eV": -3.61, "lower_mark_eV": -6.8, "upper_mark_eV": -0.6}, "Ni 3d": {"electrons_per_atom": 8.7, "centre_eV": -2.03, "lower_mark_eV": -4.2, "upper_mark_eV": -0.6}, "Pt 5d": {"electrons_per_atom": 8.9, "centre_eV": -3.86, "lower_mark_eV": -6.4, "upper_mark_eV": -1.1}}, "states_at_the_fermi_level_per_eV_per_atom": 0.9, "mean_states_per_eV_per_atom_in_ranges_from_the_fermi_level": {"−1.5 to 0 eV": 1.04, "−0.3 to 0 eV": 0.91, "0 to 0.3 eV": 0.75, "0 to 1.5 eV": 0.84}, "shares_at_the_fermi_level_percent": {"Pt 5d": 59, "Ni 3d": 18, "Mo 4d": 17, "the rest": 6}, "states_at_the_fermi_level_per_eV_per_atom_of_its_element": {"Mo 4d": 1.19, "Ni 3d": 1.31, "Pt 5d": 0.71}}, "structure": {"cell": {"a": 3.902, "c": 7.769}, "sites": [["Mo", "1a", 0, 0, 0], ["Ni", "1b", 0, 0, 0.5], ["Pt", "1c", 0.5, 0.5, 0], ["Pt", "1d", 0.5, 0.5, 0.5], ["Pt", "4i", 0, 0.5, 0.249]], "relaxed_in": "r²SCAN", "starting_structure": "a calculated one from the Alexandria database"}, "ground_state": {"method": "r²SCAN", "program": "our DFT code", "energy_above_hull_meV_per_atom": 13, "magnetic_order": "ferrimagnetic"}, "notes_on_the_results": {"notes": ["Within 1.5 eV of the Fermi level the density of states, per eV and atom and averaged over about 0.1 eV, is highest (1.31) at −1.45 eV. Within 1.5 eV of the Fermi level it is lowest (0.41) at the upper end of that range."]}, "run_times": {"this_property": ["Our DFT code, r²SCAN single point with density of states (16 atoms, 225 k-points, 1,700-point k-mesh for the density of states, spin-polarised): 1.9 min on 16 vCPUs (AMD EPYC)."]}}